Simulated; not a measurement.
{"material": "amorphous SiO₂/largely crystalline HfO₂ with an oxide layer of 75% Sn and 25% Nd", "family": "dipole layers between amorphous silica and largely crystalline hafnia", "design": {"dopant": "Sn", "codopant": "Nd", "share": 25}, "added_cations_1e14_per_cm2": {"Nd": 1.81, "Sn": 5.44}, "method": "Learned potentials made this structure. NEP89 quenched the two films, and PET-MAD relaxed them, and then, with every mass set to 25 u, melted the middle of the stack at 5000 K, held it at 3200 K for 4.5 ps, cooled it to 1400 K in 9 ps and then to 100 K, and relaxed it. r²SCAN in our DFT code at 500 eV (PAW, Γ point, dipole correction) then relaxed it for up to 12 steps, towards 0.12 eV/Å. Atoms tagged 0 stayed where the potentials put them, and those tagged 2 moved as one body. The undoped stacks' and crystalline oxides' values were calculated beforehand in our DFT code, with the same PAW files. A threshold shift is the vacuum step of a blank, which is the same stack with a layer of HfO₂, less this stack's. The learned potential is poor for open 4f shells, so it melted La in place of Nd, and only the DFT relaxation tells the two apart. There Nd is trivalent, with its 4f electrons held in the core, so their levels are left out of the gap.", "check_against_measurements": "This method missed its check: for six elements, differences between mean shifts were 0.32 V off, where 0.25 was allowed and predicting no change gives 0.44. That supports a large change's direction, and not its size. The other quantities are unchecked. No measured shift was compared for Nd. No measured shift was compared for Sn.", "limits": "There is no silicon channel, gate metal or fixed charge, and the layer was put at the interface by hand. The potentials have no explicit long-range electrostatics. PET-MAD's energies favour large dipoles more than r²SCAN's do, so it probably exaggerates differences between layers. The slab's free faces can set its gap. The melt's height is fixed by an assumed volume for each oxide, which the added thickness mostly repeats.", "note": "This is one small glass. Its step scatters from glass to glass by 0.6 to 1.2 V, depending on the layer, so only the mean of many is a prediction. A state's shares are as our DFT code divides it among the atoms, and another division would give other shares.", "caution": "Some of these results are doubtful; see the notes after them.", "zero_of_the_shifts": "The blank only adds HfO₂ to HfO₂, which should shift nothing, yet its vacuum step lies 0.26 ± 0.05 V from that of the stack with no layer, for an unknown cause. So the zero of these shifts is unsure by about that much, and those from the blank were mostly more negative than the measured ones. This layer's mean shift is negative from the blank and positive from the stack with no layer, so the calculation doesn't show which way it moves a threshold.", "threshold_shift_of_all_cells_V": {"mean": -0.174, "standard_error": 0.07, "cells": 122, "mean_from_the_stack_with_no_layer": 0.072}, "r2SCAN": {"vacuum_step_hafnia_less_silica_eV": -0.783, "slab_gap_eV": 0.896, "highest_filled_state_shares": {"O": 0.95, "Si": 0.0, "Hf": 0.05, "Sn": 0.0, "Nd": 0.0}, "lowest_empty_state_shares": {"O": 0.53, "Si": 0.02, "Hf": 0.01, "Sn": 0.44, "Nd": 0.0}, "threshold_shift_V": -1.123, "largest_force_left_eV_per_angstrom": 0.473, "dopants": {"Nd": {"effective_coordination_number": 4.2, "oxygen_bond_angstrom": 2.378, "share_of_its_oxygens_on_Si": 0.62, "share_of_its_oxygens_on_Hf": 0.38}, "Sn": {"effective_coordination_number": 5.07, "oxygen_bond_angstrom": 2.039, "share_of_its_oxygens_on_Si": 0.28, "share_of_its_oxygens_on_Hf": 0.64}}, "Si_O_Si_bridges": 42, "oxygens_on_one_Si": 12, "O_O_bonds": 0}, "structure_from_the_learned_potentials": {"cell_angstrom": [10.5, 10.5, 29.0], "elements": "O O O O O Si O Si O O O O Si O Si O Si O Si O O O O Si O Si Si Si O Si O O O Si O Si Si O Si Si O O Si O O Si O Si O O O O O O O Si Si O O O O Si O O O O O O Si O O Si O Hf O O O O Hf Hf O O Hf O O Hf O O Hf O Hf O O O O O Hf O Hf O O O O O O O Hf O O O Hf Hf Hf O O Hf O Hf Hf O O O Hf Hf Hf O O O O O O Hf Hf Hf O O Hf O O O O O O Hf Sn O O O O O O O O O O Nd O O Sn O O Sn Sn Sn Sn O Nd", "tags": "00010111010101100110000000010110111000000010110111001100010111111011110112222121121122112121222212112222122121122112121222111122211211121111121211111111111111111111111", "positions_angstrom": [[1.98, 3.914, 7.789], [7.871, 2.614, 7.907], [5.545, 5.747, 6.411], [3.494, 5.894, 9.322], [4.013, 0.08, 5.831], [2.157, 8.941, 11.91], [4.941, 3.581, 13.189], [1.745, 3.604, 11.075], [9.98, 6.447, 5.029], [9.14, 7.372, 13.415], [4.756, 4.007, 8.179], [5.038, 7.929, 10.178], [0.583, 4.335, 8.519], [2.804, 6.2, 16.958], [3.514, 7.386, 9.893], [0.914, 9.46, 8.769], [7.845, 2.907, 6.292], [3.004, 9.037, 13.234], [2.419, 9.883, 9.107], [8.814, 4.104, 5.771], [8.344, 1.584, 5.457], [6.611, 7.559, 8.088], [1.002, 4.284, 5.376], [5.262, 9.753, 6.447], [1.362, 9.98, 6.255], [8.335, 0.04, 5.979], [10.143, 5.045, 5.87], [9.541, 8.875, 12.815], [5.351, 8.254, 5.824], [5.5, 4.943, 12.451], [0.593, 8.901, 12.353], [2.798, 0.661, 8.083], [0.506, 2.564, 11.315], [7.86, 10.39, 10.761], [2.545, 7.51, 11.176], [9.176, 7.733, 5.668], [5.084, 4.227, 6.609], [10.095, 8.07, 6.964], [2.203, 3.553, 6.201], [0.196, 9.522, 7.32], [6.27, 3.27, 6.041], [4.989, 9.603, 8.034], [3.803, 0.715, 15.574], [9.394, 0.018, 7.234], [8.759, 0.944, 9.874], [4.165, 4.451, 9.626], [2.123, 1.965, 5.896], [3.452, 3.206, 13.778], [8.728, 9.2, 11.446], [6.423, 7.696, 18.309], [6.756, 10.362, 6.318], [8.835, 9.25, 5.05], [3.117, 3.338, 10.205], [6.932, 0.564, 11.888], [10.26, 2.956, 8.692], [2.582, 0.539, 6.483], [6.294, 7.138, 6.541], [3.024, 8.402, 8.741], [7.734, 7.048, 5.86], [3.554, 1.604, 14.167], [10.01, 4.687, 12.37], [9.553, 3.23, 11.84], [5.21, 4.767, 10.849], [2.374, 3.692, 12.604], [2.496, 10.09, 10.724], [10.331, 5.324, 7.472], [6.998, 9.641, 9.631], [1.016, 4.747, 10.053], [8.821, 2.436, 9.236], [8.971, 2.264, 12.994], [3.7, 4.014, 5.793], [5.905, 8.679, 9.03], [0.011, 10.441, 18.154], [1.862, 7.555, 22.443], [5.359, 0.872, 23.971], [0.111, 1.185, 22.144], [5.358, 3.679, 23.908], [8.42, 5.264, 15.112], [8.862, 2.305, 22.438], [5.494, 1.668, 18.219], [9.092, 4.998, 19.93], [1.859, 0.872, 23.966], [3.483, 3.709, 19.603], [0.403, 7.534, 18.523], [5.363, 8.932, 23.917], [5.362, 7.556, 22.447], [10.207, 2.475, 18.013], [1.933, 7.952, 20.447], [3.612, 10.22, 23.542], [3.983, 5.679, 19.256], [0.113, 10.222, 23.54], [6.401, 5.524, 19.808], [3.611, 1.186, 22.15], [8.862, 6.12, 23.968], [5.357, 6.118, 23.97], [7.115, 8.964, 21.965], [1.668, 1.301, 18.239], [0.111, 6.438, 22.148], [8.831, 0.985, 18.622], [5.141, 1.414, 16.273], [1.86, 6.118, 23.964], [3.611, 6.439, 22.148], [1.858, 3.679, 23.903], [7.111, 6.44, 22.155], [2.444, 0.791, 16.476], [3.605, 3.708, 21.953], [0.109, 4.968, 23.533], [5.271, 8.128, 20.473], [0.111, 8.959, 21.962], [8.94, 2.425, 20.292], [0.222, 3.823, 19.632], [3.607, 4.969, 23.534], [5.36, 2.304, 22.441], [8.796, 10.206, 20.118], [7.673, 4.964, 17.706], [7.112, 10.222, 23.546], [5.444, 2.734, 20.286], [1.86, 2.304, 22.435], [7.057, 8.497, 16.601], [1.864, 8.93, 23.912], [8.86, 3.68, 23.907], [0.106, 3.71, 21.95], [8.924, 3.712, 16.577], [6.979, 8.981, 19.818], [0.176, 9.133, 19.795], [7.427, 10.174, 17.736], [7.109, 3.713, 21.955], [7.111, 1.19, 22.157], [8.863, 8.931, 23.92], [10.378, 4.989, 17.621], [5.591, 10.495, 19.536], [7.109, 4.97, 23.539], [7.292, 3.835, 19.84], [3.743, 9.556, 19.909], [8.759, 7.73, 20.078], [8.866, 0.873, 23.968], [5.608, 5.727, 18.021], [0.088, 3.846, 15.298], [5.88, 6.649, 16.03], [1.692, 5.133, 19.876], [1.732, 2.524, 20.262], [3.62, 8.962, 21.961], [5.005, 3.721, 18.029], [8.862, 7.558, 22.448], [1.68, 4.687, 16.307], [9.168, 10.058, 13.888], [8.582, 1.924, 15.67], [1.264, 6.254, 14.849], [3.61, 1.444, 18.865], [7.084, 5.172, 12.752], [8.546, 3.382, 10.544], [3.429, 8.483, 18.335], [8.703, 7.588, 16.864], [2.114, 3.422, 17.912], [4.373, 9.711, 15.388], [7.027, 0.681, 14.046], [7.413, 2.459, 18.196], [4.952, 6.267, 13.303], [2.34, 6.811, 18.834], [3.133, 4.039, 15.103], [6.894, 8.541, 14.548], [10.095, 5.647, 14.048], [6.972, 6.533, 14.23], [10.326, 1.431, 14.425], [9.133, 6.447, 18.464], [1.82, 10.383, 19.823], [3.534, 7.59, 14.876]]}, "structure_after_r2SCAN": {"cell_angstrom": [10.5, 10.5, 29.0], "elements": "O O O O O Si O Si O O O O Si O Si O Si O Si O O O O Si O Si Si Si O Si O O O Si O Si Si O Si Si O O Si O O Si O Si O O O O O O O Si Si O O O O Si O O O O O O Si O O Si O Hf O O O O Hf Hf O O Hf O O Hf O O Hf O Hf O O O O O Hf O Hf O O O O O O O Hf O O O Hf Hf Hf O O Hf O Hf Hf O O O Hf Hf Hf O O O O O O Hf Hf Hf O O Hf O O O O O O Hf Sn O O O O O O O O O O Nd O O Sn O O Sn Sn Sn Sn O Nd", "tags": "00010111010101100110000000010110111000000010110111001100010111111011110112222121121122112121222212112222122121122112121222111122211211121111121211111111111111111111111", "positions_angstrom": [[1.98, 3.914, 7.789], [7.871, 2.614, 7.907], [5.545, 5.747, 6.411], [3.419, 5.949, 9.292], [4.013, 0.08, 5.831], [2.205, 9.103, 11.828], [5.166, 4.103, 13.039], [1.826, 3.819, 11.062], [9.98, 6.447, 5.029], [9.274, 7.805, 13.402], [4.756, 4.007, 8.179], [5.034, 7.95, 10.165], [0.583, 4.335, 8.519], [2.967, 6.814, 16.539], [3.507, 7.439, 9.869], [0.914, 9.46, 8.769], [7.845, 2.907, 6.292], [2.911, 9.332, 13.21], [2.426, 9.898, 9.063], [8.814, 4.104, 5.771], [8.344, 1.584, 5.457], [6.611, 7.559, 8.088], [1.002, 4.284, 5.376], [5.262, 9.753, 6.447], [1.362, 9.98, 6.255], [8.335, 0.04, 5.979], [10.143, 5.045, 5.87], [9.692, 9.318, 12.812], [5.351, 8.254, 5.824], [5.658, 5.447, 12.231], [0.604, 9.141, 12.09], [2.798, 0.661, 8.083], [0.568, 2.818, 11.48], [7.704, 10.608, 10.746], [2.594, 7.631, 11.193], [9.176, 7.733, 5.668], [5.084, 4.227, 6.609], [10.095, 8.07, 6.964], [2.203, 3.553, 6.201], [0.196, 9.522, 7.32], [6.27, 3.27, 6.041], [4.989, 9.603, 8.034], [3.996, 1.272, 15.251], [9.394, 0.018, 7.234], [8.7, 1.073, 9.9], [4.195, 4.558, 9.585], [2.123, 1.965, 5.896], [3.672, 3.709, 13.568], [8.602, 9.65, 11.697], [6.784, 8.305, 17.941], [6.756, 10.362, 6.318], [8.835, 9.25, 5.05], [3.183, 3.438, 10.227], [6.666, 0.882, 11.689], [10.26, 2.956, 8.692], [2.582, 0.539, 6.483], [6.294, 7.138, 6.541], [3.014, 8.418, 8.699], [7.734, 7.048, 5.86], [3.778, 2.08, 13.805], [9.963, 5.06, 12.135], [9.569, 3.567, 11.699], [5.303, 5.048, 10.689], [2.49, 4.18, 12.515], [2.597, 10.194, 10.646], [10.331, 5.324, 7.472], [7.027, 9.612, 9.685], [1.021, 4.83, 10.013], [8.805, 2.517, 9.209], [8.877, 2.634, 12.85], [3.7, 4.014, 5.793], [5.921, 8.69, 9.023], [0.268, 11.085, 17.757], [2.157, 8.271, 22.057], [5.654, 1.588, 23.585], [0.406, 1.901, 21.758], [5.653, 4.395, 23.523], [8.543, 5.562, 14.806], [9.157, 3.021, 22.052], [5.716, 2.37, 17.879], [9.392, 5.673, 19.48], [2.154, 1.588, 23.58], [3.753, 4.426, 19.27], [0.686, 8.2, 18.089], [5.658, 9.648, 23.531], [5.657, 8.272, 22.061], [10.463, 3.124, 17.723], [2.23, 8.633, 20.029], [3.907, 10.936, 23.156], [4.21, 6.368, 18.878], [0.408, 10.938, 23.154], [6.611, 6.164, 19.512], [3.906, 1.902, 21.765], [9.157, 6.836, 23.582], [5.652, 6.834, 23.584], [7.41, 9.68, 21.58], [1.919, 1.922, 17.903], [0.406, 7.154, 21.762], [9.097, 1.607, 18.253], [5.322, 2.02, 15.92], [2.155, 6.834, 23.578], [3.906, 7.155, 21.762], [2.153, 4.395, 23.517], [7.406, 7.156, 21.769], [2.607, 1.327, 16.076], [3.9, 4.424, 21.567], [0.404, 5.684, 23.147], [5.555, 8.821, 20.054], [0.406, 9.675, 21.576], [9.195, 3.12, 19.929], [0.482, 4.431, 19.391], [3.902, 5.685, 23.148], [5.655, 3.02, 22.056], [9.098, 10.883, 19.765], [7.89, 5.621, 17.401], [7.408, 10.938, 23.16], [5.707, 3.394, 19.881], [2.155, 3.02, 22.049], [7.439, 9.081, 16.268], [2.159, 9.646, 23.526], [9.155, 4.396, 23.521], [0.401, 4.426, 21.564], [9.031, 4.244, 16.414], [7.283, 9.645, 19.457], [0.453, 9.789, 19.423], [7.809, 10.714, 17.364], [7.404, 4.429, 21.57], [7.406, 1.906, 21.771], [9.158, 9.647, 23.534], [10.569, 5.575, 16.988], [5.934, 11.168, 19.11], [7.404, 5.686, 23.153], [7.558, 4.51, 19.503], [4.05, 10.232, 19.496], [9.071, 8.408, 19.635], [9.161, 1.589, 23.582], [5.882, 6.408, 17.732], [0.289, 3.848, 14.918], [6.146, 7.283, 15.683], [1.9, 5.808, 19.401], [2.064, 3.189, 19.897], [3.915, 9.678, 21.575], [5.243, 4.399, 17.673], [9.157, 8.274, 22.062], [1.916, 5.18, 16.005], [9.668, 10.577, 13.928], [8.677, 2.294, 15.61], [1.414, 6.466, 14.467], [3.875, 1.954, 18.456], [7.246, 5.779, 12.405], [8.567, 3.588, 10.425], [3.744, 9.135, 17.888], [9.04, 8.089, 16.364], [2.4, 3.998, 17.571], [4.734, 10.352, 14.926], [6.699, 1.017, 13.837], [7.689, 3.134, 17.809], [5.113, 6.771, 13.097], [2.598, 7.502, 18.418], [3.409, 4.452, 14.947], [7.143, 9.163, 14.208], [10.193, 6.002, 13.784], [7.181, 7.081, 13.922], [10.089, 2.038, 14.294], [9.471, 7.1, 18.05], [2.082, 11.039, 19.444], [3.887, 8.104, 14.745]]}, "notes_on_the_results": {"known_limit": "Where our DFT code holds a lanthanide's 4f shell in the core, it uses pslibrary's PAW files with an added f projector. That projector was set by agreement with VASP, so a repeat in VASP isn't wholly independent. "}, "run_times": ["melt and quench of 2 cells with the learned potential PET-MAD, 64 runs (167 atoms): 2,183 to 5,127 s each on 4 vCPUs (AMD EPYC, Intel Xeon).", "r²SCAN relaxation in our DFT code, 128 runs (167 atoms): 126 to 1,354 s each on 16 vCPUs (AMD EPYC, Intel Xeon).", "HSE06 single point in our DFT code, 3 runs (167 atoms): 932 to 1,155 s each on 16 vCPUs (Intel Xeon)."]}